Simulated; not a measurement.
{"formula": "Rh4Ir2Pd", "space_group": "R-3m", "property": "relaxed structure and formation energy", "method": {"name": "r²SCAN", "program": "dft", "known_error": "On alloys and other crystals with few anions or none in our tests, it missed measured formation enthalpies by 0.05 eV per atom and volumes by 1.5% on average. Its competing phases and elements may have used any of our builds. Put on one zero, their energies agreed within 0.13 meV per atom in nine of ten, but about one magnetic run in fifty ended in another state."}, "notes": ["A learned potential took the relaxation's first steps, and DFT finished it. No distortion of lower symmetry was looked for, except any that an order of spins or orbitals brings, so the crystal may be unstable against one.", "The values with spin–orbit coupling rest on a further run, with no atom moved. All the others leave it out.", "The hull is built from a list of measured and predicted phases of these elements, in the same method. Most of those were relaxed by a learned potential and then loosely by DFT, which in a few left the potential's cell as it was.", "In our tests the cohesive energies of 22 transition metals missed by 0.4 eV per atom on average, and a compound carries its elements' errors in proportion.", "The states at the Fermi level are averaged over about 0.1 eV.", "A label such as Rh1 counts that element's sites, in the structure's order.", "The formation energy is relative to fcc Rh, fcc Ir and fcc Pd (ferromagnetic in r²SCAN, unlike the real metal; the moments lower that metal by about 10 meV per Pd atom).", "Our list of phases has no other structure of this formula, so none was compared."], "values": {"formation_energy_eV_per_atom": 0.006, "energy_above_hull_meV_per_atom": 28, "cohesive_energy_eV_per_atom": 5.72, "band_gap_eV": 0.0, "states_at_fermi_level_per_eV_per_atom": 1.25, "unenhanced_sommerfeld_coefficient_mJ_per_K2_per_mol_of_atoms": 2.94, "density_g_per_cm3": 15.27, "volume_Å3_per_atom": 14.02, "magnetic_order": "none", "formation_energy_with_spin_orbit_eV_per_atom": -0.001, "band_gap_with_spin_orbit_eV": 0.0, "states_at_fermi_level_with_spin_orbit_per_eV_per_atom": 1.25, "dimensions_of_bonding": 3, "is_polar": false, "nearest_neighbours_Å": {"Rh–Ir": 2.67, "Pd–Pd": 2.71}, "neighbours": {"Rh1": "3 Ir at 2.69 Å and 9 Rh at 2.71 Å [cuboctahedron]", "Rh2": "3 Ir at 2.67 Å, 6 Rh at 2.71 Å and 3 Pd at 2.76 Å [cuboctahedron]", "Ir": "6 Rh (3 at 2.67 and 3 at 2.69 Å) and 6 Ir at 2.71 Å [cuboctahedron]", "Pd": "6 Pd at 2.71 Å and 6 Rh at 2.76 Å [cuboctahedron]"}, "lowest_mixture_of_other_formulas": [{"formula": "Rh2Ir", "space_group": "Immm", "share_of_atoms": 0.857, "formation_energy_eV_per_atom": -0.025, "structure_is_from": "Alexandria"}, {"formula": "Pd", "share_of_atoms": 0.143}], "energy_above_that_mixture_meV_per_atom": 28}, "structure": {"cell": {"a": 2.705, "c": 46.439}, "sites": [["Rh", "6c", 0, 0, 0.1428], ["Rh", "6c", 0, 0, 0.2844], ["Ir", "6c", 0, 0, 0.429], ["Pd", "3a", 0, 0, 0]], "relaxed_in": "r²SCAN", "before_relaxation": {"source": "a calculated one from the Alexandria database", "space_group": "R-3m", "cell": {"a": 2.73, "c": 46.958}, "sites": [["Rh", "6c", 0, 0, 0.1427], ["Rh", "6c", 0, 0, 0.2845], ["Ir", "6c", 0, 0, 0.429], ["Pd", "3a", 0, 0, 0]]}}, "notes_on_the_results": {"notes": ["No lower state came from starting with parallel or opposed spins."]}, "run_times": {"relaxation_and_ground_state": ["The learned potential PET-MAD, first guess at the structure, which DFT may not use (7 atoms): 15 s on 4 vCPUs (AMD EPYC).", "r²SCAN single point, 17 runs (7 atoms): from 9 s (100 k-points, spin-polarised) to 20 s (338 k-points, spin-polarised, light settings) on 4 vCPUs (AMD EPYC), summing to 4.1 min.", "r²SCAN single point, 3 runs (14 atoms, 196 k-points, spin-polarised, light settings): 12 to 17 s each on 16 vCPUs (AMD EPYC), summing to 45 s.", "r²SCAN relaxation (7 atoms, 392 k-points, 6 steps): 18 s on 4 vCPUs (AMD EPYC).", "r²SCAN relaxation (7 atoms, 1,323 k-points, 4 steps): 12 s on 16 vCPUs (AMD EPYC).", "r²SCAN single point with band energies (7 atoms, 512 k-points, bands at 266 k-points): 29 s on 4 vCPUs (AMD EPYC).", "r²SCAN single point with density of states (7 atoms, 256 k-points, 2,048-point k-mesh for the density of states): 16 s on 4 vCPUs (AMD EPYC).", "r²SCAN+SOC single point with density of states (7 atoms, 256 k-points, 2,048-point k-mesh for the density of states): 18 s on 16 vCPUs (AMD EPYC).", "Together these used 42 vCPU-minutes."]}}